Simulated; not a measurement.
{"formula": "Pd8Ge2Bi", "space_group": "C2/m", "property": "orbital make-up of the electronic states", "method": {"name": "r²SCAN, with Löwdin's projections of the states", "program": "our DFT code", "known_error": "In our tests on 61 crystals, our DFT code and VASP agreed within 0.05 eV on a centre and 1 point on a share nine times in ten, but another choice of orbitals often changes a share by 10 to 60% of itself, and typically moves a centre by 0.1 eV, or by 0.3 for an early metal's d and 0.7 for a metal's p."}, "notes": ["Our DFT code projects the states on free atoms' orbitals, made orthogonal by Löwdin's method, and our own script averages over energy, so counts and shares are approximate.", "A shell's centre is the mean energy of the middle 80% of its filled states, over all its element's atoms, and its marks are the means around their 10% and 90% points. Its count includes its share of the bonds, so a formally empty shell has one too.", "Energies are from the Fermi level, and states are counted down to −12 eV, or −17 for Ge 4s, Ge 4p, Bi 6s and Bi 6p. A shell may have gaps between its marks, so its centre is a mean and needn't be a level. Weight in a distant band can pull a mark far out, and the centre too.", "Densities of states are of both spins, and are converged to about 5%, except beside narrow peaks and in dips. Those at the Fermi level are averaged over about 0.1 eV, so beside a steep edge they take in its tail.", "The rest of the states lies in shells that aren't named, such as most elements' outer s, or in no orbital, as between the atoms. Most metals' empty p shells aren't projected on, so their neighbours' counts and shares take in part of that weight.", "These states are calculated without spin–orbit coupling, which would split Bi 6p."], "values": {"filled_shells": {"Pd 4d": {"electrons_per_atom": 9.3, "centre_eV": -2.94, "lower_mark_eV": -5.0, "upper_mark_eV": -1.3}, "Ge 4s": {"electrons_per_atom": 1.4, "centre_eV": -9.61, "lower_mark_eV": -10.6, "upper_mark_eV": -2.9}, "Ge 4p": {"electrons_per_atom": 2.7, "centre_eV": -4.44, "lower_mark_eV": -6.1, "upper_mark_eV": -0.9}, "Bi 6s": {"electrons_per_atom": 1.7, "centre_eV": -11.44, "lower_mark_eV": -12.2, "upper_mark_eV": -4.3}, "Bi 6p": {"electrons_per_atom": 3.1, "centre_eV": -3.88, "lower_mark_eV": -5.8, "upper_mark_eV": -0.7}}, "states_at_the_fermi_level_per_eV_per_atom": 0.39, "mean_states_per_eV_per_atom_in_ranges_from_the_fermi_level": {"−1.5 to 0 eV": 0.82, "−0.3 to 0 eV": 0.43, "0 to 0.3 eV": 0.36, "0 to 1.5 eV": 0.32}, "shares_at_the_fermi_level_percent": {"Pd 4d": 51, "Ge 4p": 18, "Bi 6p": 11, "Ge 4s": 4, "Bi 6s": 2, "the rest": 14}, "states_at_the_fermi_level_per_eV_per_atom_of_its_element": {"Pd 4d": 0.27, "Ge 4s": 0.081, "Ge 4p": 0.38, "Bi 6s": 0.076, "Bi 6p": 0.47}}, "structure": {"cell": {"a": 14.952, "b": 3.935, "c": 6.463, "beta": 111.07}, "sites": [["Pd", "4i", 0.0954, 0, 0.4766], ["Pd", "4i", 0.177, 0, 0.9471], ["Pd", "4i", 0.3068, 0, 0.6984], ["Pd", "4i", 0.4647, 0, 0.2637], ["Ge", "4i", 0.3073, 0, 0.3128], ["Bi", "2a", 0, 0, 0]], "relaxed_in": "r²SCAN", "starting_structure": "a calculated one from the Alexandria database"}, "ground_state": {"method": "r²SCAN", "program": "our DFT code", "energy_above_hull_meV_per_atom": 8, "magnetic_order": "none"}, "notes_on_the_results": {"notes": ["Within 1.5 eV of the Fermi level the density of states, per eV and atom and averaged over about 0.1 eV, is highest (1.86) at −1.35 eV. Within 1.5 eV of the Fermi level it is lowest (0.28) at +0.50 eV."]}, "run_times": {"this_property": ["Our DFT code, r²SCAN single point with density of states (11 atoms, 486 k-points, 3,179-point k-mesh for the density of states): 71 s on 16 vCPUs (AMD EPYC)."]}}